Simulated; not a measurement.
{"material": "amorphous SiO₂/largely crystalline HfO₂ with an oxide layer of 75% Lu and 25% Gd", "family": "dipole layers between amorphous silica and largely crystalline hafnia", "design": {"dopant": "Lu", "codopant": "Gd", "share": 25}, "added_cations_1e14_per_cm2": {"Gd": 1.81, "Lu": 5.44}, "method": "Learned potentials made this structure. NEP89 quenched the two films, and PET-MAD relaxed them, and then, with every mass set to 25 u, melted the middle of the stack at 5000 K, held it at 3200 K for 4.5 ps, cooled it to 1400 K in 9 ps and then to 100 K, and relaxed it. r²SCAN in VASP at 420 eV (PAW, Γ point, dipole correction) then relaxed it for up to 12 steps, towards 0.12 eV/Å. Atoms tagged 0 stayed where the potentials put them, and those tagged 2 moved as one body. A threshold shift is the vacuum step of a blank, which is the same stack with a layer of HfO₂, less this stack's. The learned potential is poor for open 4f shells, so it melted Y in place of Gd, and only the DFT relaxation tells the two apart. There Gd is trivalent, with its 4f electrons held in the core, so their levels are left out of the gap. Our DFT code has no PAW file of Eu, Gd or Yb with 4f in the core, so VASP calculated these cells. The undoped ones are our DFT code's.", "check_against_measurements": "This method missed its check: for six elements, differences between mean shifts were 0.32 V off, where 0.25 was allowed and predicting no change gives 0.44. That supports a large change's direction, and not its size. The other quantities are unchecked. Measured with Gd alone, in other stacks: about −0.35 V from a cap of unknown dose, though +0.11 V without the gate's silicon overlayer (Caraveo-Frescas et al., Applied Physics Letters, 2012). No measured shift was compared for Lu.", "limits": "There is no silicon channel, gate metal or fixed charge, and the layer was put at the interface by hand. The potentials have no explicit long-range electrostatics. PET-MAD's energies favour large dipoles more than r²SCAN's do, so it probably exaggerates differences between layers. The slab's free faces can set its gap. The melt's height is fixed by an assumed volume for each oxide, which the added thickness mostly repeats.", "note": "This is one small glass. Its step scatters from glass to glass by 0.6 to 1.2 V, depending on the layer, so only the mean of many is a prediction. A state's shares are of its weight inside VASP's PAW spheres, and another division would give other shares.", "zero_of_the_shifts": "The blank only adds HfO₂ to HfO₂, which should shift nothing, yet its vacuum step lies 0.26 ± 0.05 V from that of the stack with no layer, for an unknown cause. So the zero of these shifts is unsure by about that much, and those from the blank were mostly more negative than the measured ones.", "threshold_shift_of_all_cells_V": {"mean": -0.373, "standard_error": 0.072, "cells": 128, "mean_from_the_stack_with_no_layer": -0.108}, "r2SCAN": {"vacuum_step_hafnia_less_silica_eV": -2.085, "slab_gap_eV": 4.114, "highest_filled_state_shares": {"Si": 0.01, "O": 0.91, "Hf": 0.0, "Lu": 0.08, "Gd": 0.0}, "lowest_empty_state_shares": {"Si": 0.02, "O": 0.2, "Hf": 0.6, "Lu": 0.07, "Gd": 0.11}, "threshold_shift_V": -0.317, "largest_force_left_eV_per_angstrom": 0.193, "dopants": {"Gd": {"effective_coordination_number": 5.58, "oxygen_bond_angstrom": 2.273, "share_of_its_oxygens_on_Si": 0.27, "share_of_its_oxygens_on_Hf": 0.82}, "Lu": {"effective_coordination_number": 4.97, "oxygen_bond_angstrom": 2.166, "share_of_its_oxygens_on_Si": 0.57, "share_of_its_oxygens_on_Hf": 0.52}}, "Si_O_Si_bridges": 40, "oxygens_on_one_Si": 16, "O_O_bonds": 0}, "structure_from_the_learned_potentials": {"cell_angstrom": [10.5, 10.5, 29.0], "elements": "Si O O O O O Si Si Si O O Si O O O O Si O Si O O Si Si O O O Si O O Si O O Si Si O Si O Si O O Si Si Si O O O O O Si O O O O O O O O O Si O O O Si O Si O Si O O O Si O Hf Hf Hf O O O O O O O O O O O O Hf Hf Hf O O Hf Hf Hf O Hf Hf O Hf Hf O O O O O Hf O O O Hf Hf O Hf O O O Hf O Hf O O O O O O O O Hf O O O O O O Hf Hf Hf O Hf O O O O O O O O Lu O O Lu O O O Lu O O Lu Lu O Gd Gd Lu", "tags": "11100010111010010101100000010100011110001100100101010010101101101001010122221122211221111112112221212121112211112111221221111222221221212221112211111111111111111111", "positions_angstrom": [[9.297, 5.351, 11.316], [8.816, 5.123, 9.806], [5.271, 9.505, 10.116], [1.648, 9.165, 5.555], [3.771, 7.743, 5.177], [7.476, 1.032, 5.818], [9.906, 2.594, 12.238], [8.667, 5.42, 8.231], [3.273, 9.464, 13.546], [9.269, 9.24, 12.009], [5.203, 3.91, 11.016], [5.131, 8.196, 5.964], [7.994, 7.973, 14.028], [7.151, 5.95, 8.111], [3.136, 3.356, 7.12], [8.679, 6.65, 12.021], [9.757, 3.975, 6.209], [2.84, 8.451, 14.805], [4.71, 3.02, 7.092], [3.494, 1.871, 10.515], [1.901, 4.332, 9.311], [0.182, 9.459, 6.171], [2.316, 7.725, 5.873], [6.136, 0.165, 7.84], [9.752, 8.157, 5.834], [8.655, 4.036, 7.397], [6.038, 0.501, 6.28], [0.126, 7.633, 13.696], [9.465, 2.635, 5.403], [1.343, 4.329, 10.818], [4.958, 1.707, 6.154], [1.26, 6.576, 5.454], [10.224, 6.617, 6.018], [4.5, 8.373, 10.983], [9.676, 6.92, 16.449], [4.934, 2.512, 10.202], [4.748, 9.844, 14.146], [5.891, 5.716, 7.122], [1.317, 1.88, 8.422], [0.708, 3.971, 6.926], [6.332, 0.056, 9.491], [5.215, 4.097, 12.651], [0.189, 0.71, 8.58], [9.818, 6.382, 7.59], [5.506, 7.528, 11.867], [0.458, 9.828, 7.747], [9.933, 0.17, 5.455], [6.124, 1.407, 10.371], [9.016, 1.282, 6.171], [4.547, 2.635, 13.041], [6.062, 6.858, 5.948], [10.416, 0.248, 10.099], [9.345, 1.273, 7.792], [4.539, 5.926, 8.014], [3.621, 7.561, 9.868], [2.402, 7.455, 7.483], [9.127, 4.014, 12.231], [9.585, 5.311, 5.28], [5.968, 1.718, 17.067], [0.564, 2.853, 11.029], [4.741, 8.423, 7.535], [3.335, 8.953, 12.026], [9.06, 10.468, 10.979], [5.104, 2.772, 8.636], [9.22, 7.908, 12.954], [5.697, 9.625, 5.458], [1.774, 3.389, 7.991], [0.406, 5.595, 11.147], [5.662, 4.224, 6.522], [0.349, 2.301, 13.525], [3.788, 7.325, 8.29], [7.858, 10.138, 9.94], [4.374, 4.45, 23.383], [7.874, 9.702, 23.401], [6.124, 1.785, 22.286], [7.874, 0.67, 22.009], [5.987, 7.211, 20.127], [9.579, 2.081, 19.87], [6.125, 8.408, 23.771], [4.375, 3.197, 21.798], [7.878, 8.452, 21.816], [2.171, 2.736, 17.598], [2.691, 9.859, 19.981], [6.122, 5.597, 23.816], [6.12, 0.351, 23.822], [10.185, 2.427, 17.006], [4.293, 7.432, 17.992], [2.502, 6.384, 18.327], [7.722, 8.635, 19.628], [3.781, 3.914, 16.67], [9.038, 4.355, 18.689], [4.374, 0.669, 22.001], [9.689, 6.224, 18.332], [0.426, 3.138, 18.659], [4.373, 9.704, 23.398], [0.873, 0.671, 22.002], [0.874, 4.451, 23.389], [5.815, 6.001, 18.335], [4.376, 8.449, 21.815], [7.774, 3.041, 19.646], [7.872, 4.45, 23.387], [9.651, 7.26, 20.037], [2.624, 0.354, 23.819], [9.438, 9.782, 19.742], [6.107, 2.014, 20.245], [0.931, 5.122, 18.639], [2.625, 7.04, 22.296], [9.62, 3.158, 23.762], [2.764, 3.213, 14.958], [2.337, 4.256, 12.084], [4.519, 3.207, 19.816], [0.824, 9.041, 19.757], [9.627, 8.41, 23.772], [4.527, 9.137, 16.172], [2.655, 7.23, 20.141], [5.82, 0.32, 16.241], [7.874, 5.925, 22.003], [9.623, 1.788, 22.29], [4.243, 9.864, 18.034], [9.625, 7.041, 22.297], [2.626, 5.598, 23.816], [0.927, 0.275, 18.445], [2.817, 2.1, 20.064], [1.06, 7.857, 18.036], [3.78, 4.783, 18.712], [2.625, 3.158, 23.754], [0.869, 3.198, 21.805], [9.625, 0.353, 23.823], [2.624, 1.787, 22.285], [7.873, 3.198, 21.801], [5.47, 2.752, 15.893], [9.624, 5.598, 23.817], [0.875, 5.923, 22.002], [7.365, 1.952, 17.848], [0.874, 8.448, 21.815], [2.844, 0.796, 18.39], [0.874, 9.705, 23.397], [6.124, 7.04, 22.295], [6.123, 3.156, 23.756], [4.449, 8.738, 19.748], [2.592, 5.605, 16.273], [6.264, 4.43, 19.488], [4.375, 5.923, 21.998], [2.624, 8.41, 23.769], [10.33, 10.253, 15.888], [2.946, 0.515, 16.222], [5.377, 5.128, 16.669], [4.301, 5.314, 13.43], [6.194, 6.667, 13.566], [7.85, 9.392, 17.692], [7.643, 6.85, 18.128], [1.069, 1.562, 15.538], [4.668, 2.119, 18.055], [5.81, 7.732, 15.655], [6.152, 9.743, 19.907], [7.842, 8.007, 16.176], [8.935, 1.364, 11.835], [2.48, 0.399, 13.586], [2.452, 2.075, 12.229], [2.391, 5.152, 14.08], [6.625, 4.654, 13.148], [9.289, 0.49, 17.802], [0.715, 8.342, 15.676], [4.375, 1.399, 14.703]]}, "structure_after_r2SCAN": {"cell_angstrom": [10.5, 10.5, 29.0], "elements": "Si O O O O O Si Si Si O O Si O O O O Si O Si O O Si Si O O O Si O O Si O O Si Si O Si O Si O O Si Si Si O O O O O Si O O O O O O O O O Si O O O Si O Si O Si O O O Si O Hf Hf Hf O O O O O O O O O O O O Hf Hf Hf O O Hf Hf Hf O Hf Hf O Hf Hf O O O O O Hf O O O Hf Hf O Hf O O O Hf O Hf O O O O O O O O Hf O O O O O O Hf Hf Hf O Hf O O O O O O O O Lu O O Lu O O O Lu O O Lu Lu O Gd Gd Lu", "tags": "11100010111010010101100000010100011110001100100101010010101101101001010122221122211221111112112221212121112211112111221221111222221221212221112211111111111111111111", "positions_angstrom": [[9.335, 5.362, 11.292], [8.805, 5.103, 9.807], [5.301, 9.527, 10.09], [1.648, 9.165, 5.555], [3.771, 7.743, 5.177], [7.476, 1.032, 5.818], [9.994, 2.622, 12.244], [8.667, 5.42, 8.231], [3.416, 9.498, 13.472], [9.37, 9.269, 11.98], [5.295, 3.986, 10.957], [5.131, 8.196, 5.964], [8.181, 8.005, 14.007], [7.151, 5.95, 8.111], [3.136, 3.356, 7.12], [8.747, 6.68, 12.001], [9.757, 3.975, 6.209], [3.008, 8.495, 14.748], [4.71, 3.02, 7.092], [3.512, 1.985, 10.573], [1.935, 4.357, 9.287], [0.182, 9.459, 6.171], [2.316, 7.725, 5.873], [6.136, 0.165, 7.84], [9.752, 8.157, 5.834], [8.655, 4.036, 7.397], [6.038, 0.501, 6.28], [0.299, 7.641, 13.596], [9.465, 2.635, 5.403], [1.4, 4.387, 10.796], [4.958, 1.707, 6.154], [1.26, 6.576, 5.454], [10.224, 6.617, 6.018], [4.579, 8.364, 10.941], [9.842, 6.97, 16.357], [4.965, 2.563, 10.205], [4.906, 9.867, 14.04], [5.891, 5.716, 7.122], [1.317, 1.88, 8.422], [0.708, 3.971, 6.926], [6.357, 0.091, 9.486], [5.35, 4.18, 12.586], [0.189, 0.71, 8.58], [9.818, 6.382, 7.59], [5.639, 7.552, 11.8], [0.458, 9.828, 7.747], [9.933, 0.17, 5.455], [6.13, 1.433, 10.385], [9.016, 1.282, 6.171], [4.685, 2.73, 12.999], [6.062, 6.858, 5.948], [10.45, 0.276, 10.102], [9.345, 1.273, 7.792], [4.539, 5.926, 8.014], [3.663, 7.544, 9.871], [2.402, 7.455, 7.483], [9.222, 4.046, 12.246], [9.585, 5.311, 5.28], [6.114, 1.759, 16.934], [0.654, 2.9, 11.05], [4.741, 8.423, 7.535], [3.415, 8.902, 11.996], [9.105, 10.508, 10.982], [5.104, 2.772, 8.636], [9.371, 7.928, 12.895], [5.697, 9.625, 5.458], [1.774, 3.389, 7.991], [0.43, 5.638, 11.071], [5.662, 4.224, 6.522], [0.452, 2.329, 13.521], [3.788, 7.325, 8.29], [7.883, 10.19, 9.966], [4.523, 4.461, 23.213], [8.023, 9.714, 23.231], [6.272, 1.797, 22.116], [8.023, 0.682, 21.838], [6.128, 7.216, 19.976], [9.717, 2.086, 19.74], [6.274, 8.419, 23.6], [4.524, 3.208, 21.628], [8.026, 8.463, 21.646], [2.328, 2.786, 17.464], [2.876, 9.9, 19.846], [6.27, 5.608, 23.645], [6.269, 0.363, 23.652], [10.36, 2.509, 16.94], [4.447, 7.472, 17.854], [2.661, 6.424, 18.174], [7.895, 8.623, 19.484], [3.918, 3.948, 16.528], [9.23, 4.378, 18.63], [4.523, 0.681, 21.831], [9.857, 6.23, 18.215], [0.603, 3.185, 18.591], [4.522, 9.715, 23.228], [1.022, 0.682, 21.832], [1.022, 4.463, 23.218], [5.95, 6.023, 18.19], [4.525, 8.461, 21.644], [7.924, 3.073, 19.502], [8.021, 4.461, 23.216], [9.784, 7.243, 19.91], [2.772, 0.365, 23.649], [9.616, 9.756, 19.605], [6.255, 2.051, 20.096], [1.103, 5.16, 18.493], [2.774, 7.051, 22.125], [9.769, 3.169, 23.591], [2.875, 3.301, 14.811], [2.402, 4.39, 12.061], [4.681, 3.249, 19.661], [1.025, 9.077, 19.617], [9.776, 8.422, 23.601], [4.703, 9.164, 16.062], [2.802, 7.266, 19.993], [5.978, 0.358, 16.115], [8.023, 5.937, 21.833], [9.772, 1.8, 22.12], [4.408, 9.904, 17.903], [9.774, 7.052, 22.126], [2.774, 5.61, 23.646], [1.106, 0.296, 18.319], [2.959, 2.151, 19.908], [1.231, 7.899, 17.914], [3.942, 4.834, 18.574], [2.774, 3.17, 23.584], [1.018, 3.209, 21.634], [9.774, 0.364, 23.653], [2.773, 1.798, 22.114], [8.022, 3.209, 21.631], [5.59, 2.785, 15.765], [9.772, 5.61, 23.646], [1.024, 5.934, 21.832], [7.509, 2.017, 17.707], [1.023, 8.46, 21.644], [3.011, 0.836, 18.246], [1.022, 9.716, 23.227], [6.273, 7.052, 22.124], [6.271, 3.167, 23.585], [4.614, 8.767, 19.599], [2.76, 5.662, 16.169], [6.418, 4.44, 19.311], [4.524, 5.934, 21.827], [2.773, 8.422, 23.598], [10.505, 10.387, 15.765], [3.116, 0.608, 16.11], [5.513, 5.157, 16.533], [4.456, 5.413, 13.348], [6.378, 6.728, 13.471], [8.003, 9.384, 17.573], [7.798, 6.825, 18.006], [1.237, 1.691, 15.5], [4.818, 2.158, 17.925], [5.974, 7.76, 15.556], [6.328, 9.733, 19.765], [7.986, 7.984, 16.114], [9.007, 1.395, 11.863], [2.658, 0.451, 13.498], [2.548, 2.226, 12.305], [2.564, 5.296, 13.992], [6.772, 4.724, 13.072], [9.434, 0.535, 17.69], [0.868, 8.45, 15.584], [4.559, 1.405, 14.578]]}, "run_times": ["melt and quench of 2 cells with the learned potential PET-MAD, 64 runs (164 atoms): 4,223 to 5,994 s each on 4 vCPUs (AMD EPYC).", "r²SCAN relaxation in VASP, 128 runs (164 atoms): 2,207 to 19,687 s each on 16 vCPUs (AMD EPYC, Intel Xeon).", "HSE06 single point in VASP, 4 runs (164 atoms): 1,446 to 2,193 s each on 16 vCPUs (AMD EPYC)."]}